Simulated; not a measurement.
{"formula": "Sr2Ca5Ag2", "space_group": "Cmce", "property": "magnetic ground state among collinear orders", "method": {"name": "r²SCAN", "program": "dft", "known_error": "On metals with no moment on V to Ni or in an f shell in our tests, it told rightly whether a magnet has a net moment or is an antiferromagnet in 4 of 7, gave moments to 7 of 18 that have no magnetic order, and made weak magnets' moments several times too large. Its competing phases and elements may have used any of our builds. Put on one zero, their energies agreed within 0.13 meV per atom in nine of ten, but about one magnetic run in fifty ended in another state."}, "notes": ["The moments are spins alone, and a site's is that within a sphere whose radius is about 0.4 of its atom's shortest bond.", "The polarisation is averaged over about 0.1 eV."], "caution": "Some of these results are doubtful; see the notes after them.", "values": {"magnetic_order": "ferromagnetic", "kind_of_order_is_decided_in_this_method": false, "net_moment_μB_per_formula_unit": 0.62, "magnetisation_T": 0.021, "site_moments_μB": {"Sr": 0.08}, "spin_polarisation_at_fermi_level_percent": 14, "list_of_orders": [{"order": "parallel spins", "energy_meV_per_magnetic_atom": 0}, {"order": "no moments", "energy_meV_per_magnetic_atom": 2.1}]}, "structure": {"cell": {"a": 21.627, "b": 8.034, "c": 8.033}, "sites": [["Sr", "8d", 0.2296, 0, 0], ["Ca", "4a", 0, 0, 0], ["Ca", "16g", 0.1, 0.1719, 0.3281], ["Ag", "8f", 0, 0.1244, 0.6242]], "relaxed_in": "r²SCAN", "starting_structure": "a calculated one from the Alexandria database"}, "ground_state": {"method": "r²SCAN", "program": "dft", "energy_above_hull_meV_per_atom": 32}, "notes_on_the_results": {"notes": ["By their coarse meshes of k-points, the list's energies can be several meV off.", "The magnetic order is undecided, since the lowest states are too close to rank with confidence. One of them has no moments, and the values are for another. DFT often gives a metal weak moments that the real one lacks, so this one's may not be real.", "No state is clearly lower than this one, of those found from six collinear starts. The list's distances and energies, per Sr, are from rougher runs with fewer k-points, on the structure relaxed from parallel spins. With the two compared states relaxed and with the full k-points, the best other state lies 1.9 meV per Sr higher. Most of the moment lies outside the spheres of the atoms that count as magnetic, so these energies aren't couplings between those atoms' spins. One rougher run, whose opposed spins are slight within the atomic spheres, ended 0.2 meV per Sr below parallel spins, and isn't counted among the other states."]}}